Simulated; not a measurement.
{"formula": "Ag2IBr", "space_group": "I-42d", "property": "orbital make-up of the electronic states", "method": {"name": "r²SCAN+rVV10, with Löwdin's projections of the states", "program": "our DFT code", "known_error": "In our tests on 61 crystals, our DFT code and VASP agreed within 0.05 eV on a centre and 1 point on a share nine times in ten, but another choice of orbitals often changes a share by 10 to 60% of itself, and typically moves a centre by 0.1 eV, or by 0.3 for an early metal's d and 0.7 for a metal's p."}, "notes": ["Our DFT code projects the states on free atoms' orbitals, made orthogonal by Löwdin's method, and our own script averages over energy, so counts and shares are approximate.", "A shell's centre is the mean energy of the middle 80% of its filled states, over all its element's atoms, and its marks are the means around their 10% and 90% points. Its count includes its share of the bonds, so a formally empty shell has one too.", "Energies are from the valence-band top, and states are counted down to −12 eV, or −17 for I 5p and Br 4p. A shell may have gaps between its marks, so its centre is a mean and needn't be a level. Weight in a distant band can pull a mark far out, and the centre too.", "The shares of the highest filled and the lowest empty state are means over any states that are degenerate with them. Those within 0.3 eV can differ, since a flatter band nearby can outweigh that state.", "These states are calculated without spin–orbit coupling, which would split Br 4p and I 5p.", "The remaining notes are on the crystal's structure and ground state.", "r²SCAN+rVV10 puts Cu's and Ag's filled d levels too high, so such a compound's gap is typically 1 to 2 eV too narrow, and can close.", "With spin–orbit coupling a gap in r²SCAN+rVV10 is usually too narrow, so it needn't be nearer the real one than the gap without."], "caution": "Some of these results are doubtful; see the notes after them.", "structure": {"cell": {"a": 6.302, "c": 12.904}, "sites": [["Ag", "8d", 0.2653, 0.25, 0.125], ["I", "4a", 0, 0, 0], ["Br", "4b", 0, 0, 0.5]], "relaxed_in": "r²SCAN+rVV10", "starting_structure": "a calculated one from the Alexandria database"}, "values": {"filled_shells": {"Ag 4d": {"electrons_per_atom": 9.9, "centre_eV": -2.79, "lower_mark_eV": -4.1, "upper_mark_eV": -1.2}, "I 5p": {"electrons_per_atom": 5.5, "centre_eV": -2.55, "lower_mark_eV": -4.1, "upper_mark_eV": -0.5}, "Br 4p": {"electrons_per_atom": 5.6, "centre_eV": -3.13, "lower_mark_eV": -4.4, "upper_mark_eV": -0.9}}, "shares_within_0.3_eV_of_the_valence_band_top_percent": {"I 5p": 39, "Ag 4d": 37, "Br 4p": 23, "the rest": 1}, "shares_within_0.3_eV_of_the_conduction_band_bottom_percent": {"I 5p": 3, "Br 4p": 2, "Ag 4d": 1, "the rest": 93}, "shares_of_the_highest_filled_state_percent": {"Ag 4d": 37, "I 5p": 36, "Br 4p": 27}, "shares_of_the_lowest_empty_state_percent": {"the rest": 100}}, "ground_state": {"method": "r²SCAN+rVV10", "program": "our DFT code", "energy_above_hull_meV_per_atom": 49, "magnetic_order": "none"}, "notes_on_the_results": {"notes": ["The rest of the states lies in shells that aren't named, such as most elements' outer s, or in no orbital, as between the atoms. At the conduction-band bottom it is so large that the named shells are a poor description. Most metals' empty p shells aren't projected on, so their neighbours' counts and shares take in part of that weight."]}, "run_times": {"this_property": ["Our DFT code, r²SCAN+rVV10 single point with density of states (8 atoms, 5×5×5 k-mesh, 10×10×10 k-mesh for the density of states): 23 s on 16 vCPUs (Intel Xeon)."]}}